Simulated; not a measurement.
{"formula": "AcZnPuO6", "space_group": "P312", "property": "relaxed structure and formation energy", "method": {"name": "r²SCAN+U (U = 1 eV on Pu)", "program": "dft", "known_error": "On 18 oxides and halides of Np and Pu in our tests, each left out of the fit of its elements' energies, it missed measured formation enthalpies by 0.04 eV per atom on average, but, partly against estimated enthalpies, it put some halides 0.05 to 0.27 too low."}, "notes": ["A learned potential took the relaxation's first steps, and DFT finished it. No distortion of lower symmetry was looked for, except any that an order of spins or orbitals brings, so the crystal may be unstable against one.", "The values with spin–orbit coupling rest on a further run, with no atom moved and the spins started along c. All the others leave it out.", "The hull is built from a list of measured and predicted phases of these elements, in the same method. Most of those were relaxed by a learned potential and then loosely by DFT, which in a few left the potential's cell as it was.", "The energies of the metals with a U, and of O₂, F₂ and Cl₂, each have a shift that is fitted to measured formation enthalpies.", "The density takes Pu's mass number as 244.", "The formation energy is relative to hcp Zn, fcc Ac, Pu's fitted energy and O₂'s fitted energy.", "Our list of phases has no other structure of this formula, so none was compared.", "The moments on plutonium are the spins alone, without the orbital moment, which opposes the spin and is usually as large or larger. The real moments on plutonium, and their order, may be quite different, or they may vanish.", "Actinium and plutonium have no stable isotopes, so this crystal is radioactive.", "The formation energy isn't corrected for spin–orbit coupling.", "In our tests on NpO₂ and PuO₂, the gap in r²SCAN+U was 0.9 to 1.4 eV too narrow (against the measured gaps in McCleskey et al., J. Appl. Phys. 113, 013515, 2013).", "With spin–orbit coupling a gap in r²SCAN+U is usually too narrow, so it needn't be nearer the real one than the gap without.", "r²SCAN+U can choose the wrong magnetic order, or give one to a crystal that really has none."], "caution": "Some of these results are doubtful; see the notes after them.", "structure": {"cell": {"a": 5.362, "c": 5.458}, "sites": [["Zn", "1a", 0, 0, 0], ["Ac", "1d", "1/3", "2/3", 0.5], ["Pu", "1e", "2/3", "1/3", 0], ["O", "6l", 0.3484, 0.0386, 0.2092]], "relaxed_in": "r²SCAN+U (U = 1 eV on Pu)", "before_relaxation": {"source": "a calculated one from the Alexandria database", "space_group": "P312", "cell": {"a": 5.419, "c": 5.471}, "sites": [["Zn", "1a", 0, 0, 0], ["Ac", "1d", "1/3", "2/3", 0.5], ["Pu", "1e", "2/3", "1/3", 0], ["O", "6l", 0.3505, 0.0378, 0.2108]]}}, "values": {"formation_energy_eV_per_atom": -2.584, "energy_above_hull_meV_per_atom": 90, "band_gap_eV": 1.75, "gap_is_direct": false, "least_direct_gap_eV": 1.9, "density_g_per_cm3": 7.73, "volume_Å3_per_atom": 15.1, "magnetic_order": "ferromagnetic", "kind_of_order_is_decided_in_this_method": false, "net_moment_μB_per_formula_unit": 1.0, "band_gap_with_spin_orbit_eV": 1.46, "dimensions_of_bonding": 3, "is_polar": false, "nearest_neighbours_Å": {"Pu–O": 2.0, "Zn–O": 2.11, "Ac–O": 2.52}, "neighbours": {"Zn": "6 O at 2.11 Å [ZnO₆ octahedron, angles 80 to 94°]", "Ac": "6 O at 2.52 Å [AcO₆ octahedron, angles 84 to 98°]", "Pu": "6 O at 2.00 Å [PuO₆ octahedron, angles 85 to 94°]", "O": "1 Pu at 2.00 Å, 1 Zn at 2.11 Å and 1 Ac at 2.52 Å"}, "shortest_distances_of_other_pairs_Å": {"Zn–Pu": 3.1}, "lowest_mixture_of_other_formulas": [{"formula": "AcPuO4", "space_group": "C2/c", "share_of_atoms": 0.667, "formation_energy_eV_per_atom": -3.441, "structure_is_from": "our own calculations"}, {"formula": "ZnO", "space_group": "P6_3mc", "share_of_atoms": 0.222, "formation_energy_eV_per_atom": -1.71, "structure_is_from": "the Materials Project"}, {"formula": "O2", "share_of_atoms": 0.111}], "energy_above_that_mixture_meV_per_atom": 90}, "notes_on_the_results": {"notes": ["Another state ties with parallel spins, which are shown by convention.", "The lowest orders that were compared lie within 1 meV per magnetic atom of each other, so in this method the crystal would order only below about 10 K, if at all, unless other pairs of spins couple more strongly.", "Through its 6 O, Zn shares edges with 3 Pu, and corners with 6 Ac. Through its 6 O, Ac shares corners with 6 Zn and 6 Pu. Through its 6 O, Pu shares edges with 3 Zn, and corners with 6 Ac.", "The magnetic order is undecided, since the lowest states are too close to rank with confidence.", "The gap depends on the order: in r²SCAN+U and on the same k-points, another state, with opposed spins and no net moment, has a gap that is 0.06 eV wider.", "Occupations of the f shells' natural orbitals, out of 1 for each spin, with U = 1 eV on Pu: Pu, majority 0.99, 0.52 × 3, 0.23 × 2, 0.20 and minority 0.36, 0.35 × 2, 0.20 × 2, 0.18, 0.01. These 5f orbitals are found without spin–orbit coupling, which would mix them, so the real states are combinations of them.", "The electrons with a U may settle in several states, and this is the lowest that a search found in this cell.", "The band gap is indirect, from M to Γ. Both edges of the gap belong to the majority spin. The least direct gap within one spin lies at M."]}, "run_times": {"relaxation_and_ground_state": ["The learned potential PET-OMat, first guess at the structure, which DFT may not use (9 atoms): 7 s on 4 vCPUs (AMD EPYC).", "r²SCAN+U single point, 10 runs: from 18 s (9 atoms, 4×4×4 k-mesh, light settings) to 97 s (9 atoms, 392 k-points, spin-polarised) on 4 vCPUs (Intel Xeon), summing to 8.1 min.", "r²SCAN+U single point, 2 runs (spin-polarised): 20 s (9 atoms, 81 k-points) and 31 s (18 atoms, 196 k-points) on 16 vCPUs (Intel Xeon).", "r²SCAN+U search for the lowest filling of the orbitals, 2 runs (9 atoms, 3×3×3 k-mesh, spin-polarised, light settings): 17 to 79 s each on 4 vCPUs (Intel Xeon).", "r²SCAN+U relaxation (9 atoms, 81 k-points, spin-polarised, 5 steps): 2.0 min on 4 vCPUs (Intel Xeon).", "r²SCAN+U single point with band energies (9 atoms, 392 k-points, bands at 66 k-points, spin-polarised): 43 s on 16 vCPUs (Intel Xeon).", "r²SCAN+U single point with band energies, 2 runs (9 atoms, spin-polarised): 19 s (4×4×4 k-mesh, bands at 12 k-points) and 96 s (392 k-points, bands at 9 k-points) on 4 vCPUs.", "r²SCAN+U+SOC single point with band energies (9 atoms, 4×4×4 k-mesh, bands at 12 k-points): 2.0 min on 4 vCPUs (Intel Xeon).", "r²SCAN+U+SOC single point with band energies (9 atoms, 4×4×4 k-mesh, with a search for the band edges over many further k-points): 1.8 min on 16 vCPUs (Intel Xeon).", "Together these used 2.0 vCPU-hours."]}}